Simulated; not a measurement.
{"formula": "Mo5B3", "space_group": "I4/mcm", "property": "relaxed structure and formation energy", "method": {"name": "r²SCAN", "program": "dft", "known_error": "On alloys and other crystals with few anions or none in our tests, it missed measured formation enthalpies by 0.05 eV per atom and volumes by 1.5% on average. Its competing phases and elements may have used one too. Put on one zero, their energies agreed within 0.13 meV per atom in nine of ten, but about one magnetic run in fifty ended in another state."}, "notes": ["A learned potential took the relaxation's first steps, and DFT finished it. No distortion of lower symmetry was looked for, except any that an order of spins or orbitals brings, so the crystal may be unstable against one.", "The hull is built from a list of measured and predicted phases of these elements, in the same method. Most of those were relaxed by a learned potential and then loosely by DFT, which in a few left the potential's cell as it was.", "In our tests the cohesive energies of 22 transition metals missed by 0.4 eV per atom on average, and a compound carries its elements' errors in proportion.", "The states at the Fermi level are averaged over about 0.1 eV.", "A label such as Mo1 counts that element's sites, in the structure's order.", "The formation energy is relative to bcc Mo and α-rhombohedral B.", "Our list of phases has no other structure of this formula, so none was compared."], "values": {"formation_energy_eV_per_atom": -0.37, "energy_above_hull_meV_per_atom": 24, "cohesive_energy_eV_per_atom": 6.21, "band_gap_eV": 0.0, "states_at_fermi_level_per_eV_per_atom": 0.48, "unenhanced_sommerfeld_coefficient_mJ_per_K2_per_mol_of_atoms": 1.12, "density_g_per_cm3": 9.05, "volume_Å3_per_atom": 11.74, "magnetic_order": "none", "dimensions_of_bonding": 3, "is_polar": false, "nearest_neighbours_Å": {"B–B": 1.95, "Mo–B": 2.32}, "neighbours": {"Mo1": "6 B (4 at 2.36 and 2 at 2.72 Å) and 8 Mo at 2.70 Å [MoB₆ octahedron, uneven bonds]", "Mo2": "5 B (2 at 2.32, 1 at 2.38 and 2 at 2.47 Å) and 11 Mo at 2.65 to 3.16 Å", "B1": "10 Mo (8 at 2.47 and 2 at 2.72 Å)", "B2": "1 B at 1.95 Å and 8 Mo (4 at 2.32, 2 at 2.36 and 2 at 2.38 Å)"}, "lowest_mixture_of_other_formulas": [{"formula": "MoB", "space_group": "I4_1/amd", "share_of_atoms": 0.75, "formation_energy_eV_per_atom": -0.525, "structure_is_from": "the Materials Project"}, {"formula": "Mo", "share_of_atoms": 0.25}], "energy_above_that_mixture_meV_per_atom": 24}, "structure": {"cell": {"a": 5.882, "c": 10.863}, "sites": [["Mo", "4c", 0, 0, 0], ["Mo", "16l", 0.1685, 0.6685, 0.1453], ["B", "4a", 0, 0, 0.25], ["B", "8h", 0.383, 0.883, 0]], "relaxed_in": "r²SCAN", "before_relaxation": {"source": "a calculated one from the Open Quantum Materials Database", "space_group": "I4/mcm", "cell": {"a": 5.901, "c": 10.931}, "sites": [["Mo", "4c", 0, 0, 0], ["Mo", "16l", 0.1684, 0.6684, 0.1456], ["B", "4a", 0, 0, 0.25], ["B", "8h", 0.3834, 0.8834, 0]]}}, "notes_on_the_results": {"notes": ["The relaxed crystal is itself among the listed phases, one built by analogy.", "No lower state came from starting with parallel spins."]}, "run_times": {"relaxation_and_ground_state": ["The learned potential PET-MAD, first guess at the structure, which DFT may not use (16 atoms): 14 s on 4 vCPUs (AMD EPYC).", "r²SCAN single point, 5 runs (16 atoms): from 8 s (200 k-points, light settings) to 16 s (432 k-points) on 4 vCPUs (AMD EPYC), summing to 62 s.", "r²SCAN relaxation (16 atoms, 200 k-points, 5 steps): 7 s on 16 vCPUs (AMD EPYC).", "r²SCAN single point with band energies (16 atoms, 245 k-points, bands at 105 k-points): 8 s on 16 vCPUs (AMD EPYC).", "Together these used 9.1 vCPU-minutes."]}}